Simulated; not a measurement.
{"formula": "Rb2PbSnCl6", "space_group": "P2_1/c", "property": "refractive index and optical absorption", "method": {"name": "r²SCAN with spin–orbit coupling, by independent particles, with the shift that would give HSE06's gap without the coupling, and without excitons, local fields or phonons", "program": "dft", "known_error": "In our tests it missed 15 measured gaps of compounds of Tl, Pb or Bi by 0.4 eV on average, mostly too low, and eight refractive indices were 4% too high."}, "notes": ["Each transition is smeared by 0.1 eV, which limits how well an onset is placed.", "If this is a halide perovskite, its gap with the coupling is far too narrow: in our tests by 0.5 eV with germanium, and in static cubic cells by 1.1 to 2.1 with tin and 1.5 with lead.", "The remaining notes are on the crystal's structure and ground state.", "Without spin–orbit coupling, the gap in r²SCAN+rVV10 of a halide of Tl or Pb is typically about 10% too narrow.", "With spin–orbit coupling a gap in r²SCAN+rVV10 is usually too narrow, so it needn't be nearer the real one than the gap without."], "caution": "Some of these results are doubtful; see the notes after them.", "structure": {"cell": {"a": 7.365, "b": 7.983, "c": 13.099, "beta": 124.07}, "sites": [["Rb", "4e", 0.28, 0.0811, 0.7503], ["Pb", "2a", 0, 0, 0], ["Sn", "2d", 0.5, 0, 0.5], ["Cl", "4e", 0.1502, 0.0271, 0.2529], ["Cl", "4e", 0.2393, 0.6923, 0.0512], ["Cl", "4e", 0.3691, 0.1971, 0.0519]], "relaxed_in": "r²SCAN+rVV10", "starting_structure": "a calculated one from the Alexandria database"}, "values": {"refractive_index_at_long_wavelengths": 1.99, "electronic_permittivity": 3.96, "refractive_index_at_589_nm": 2.19, "refractive_index_at_589_nm_by_polarisation": {"along a": 2.17, "along b": 2.19, "perpendicular to the ab plane": 2.2}, "birefringence_at_long_wavelengths": 0.029, "birefringence_at_589_nm": 0.029, "abbe_number": null, "onset_of_direct_absorption_at_1_per_μm_eV": 2.17, "onset_above_band_gap_eV": 0.19, "onset_of_direct_absorption_at_10_per_μm_eV": 3.07, "direct_absorption_at_589_nm_per_μm": 0.27, "efficiency_of_an_ideal_solar_cell_0.5_μm_thick_by_direct_absorption_percent": 17.7}, "ground_state": {"method": "r²SCAN+rVV10", "program": "dft", "energy_above_hull_meV_per_atom": 32, "magnetic_order": "none"}, "notes_on_the_results": {"notes": ["Every transition is moved up by 0.39 eV, which without the coupling would make the least direct gap 2.65 eV, as in HSE06. The coupling narrows r²SCAN's least direct gap by 0.67 eV, to 1.58 eV, which the shift makes 1.97 eV. It narrows r²SCAN's band gap by 0.67 eV, and the same change turns the 2.65 eV in HSE06 into 1.97 eV.", "The absorption at 589 nm is rough: near that height above the edge, a sum on this k-mesh without the coupling is up to 60% off the converged absorption. The absorption that is given below without the coupling is the converged one.", "The polarisations' onsets lie close together: their spread, from where one reaches 1 per μm to where all do, is 0.01 eV.", "Up to 9 eV, the mean ε₂, smoothed by 0.1 eV, has 5 peaks, of which the lowest in energy and the most prominent are 0.47 at 2.3 eV, 2.9 at 3.6 eV, 3.0 at 4.5 eV and 4.1 at 5.5 eV.", "Light of 589 nm lies above the direct gap, so the index there is the real part of a complex one, which we haven't tested and which can change fast with the wavelength. The mean index rises by 0.1603 from 656 to 486 nm, for an Abbe number of 7.4, which doesn't count, since the crystal absorbs at or near those wavelengths.", "Sunlight (AM1.5G) offers 15.2 mA/cm² above the band gap of 1.97 eV, of which a film 500 nm thick on a mirror, with no reflection at its front, absorbs 11.5. With only the radiative loss of a perfect absorber with that gap, a film's efficiency would be 17.7%.", "Without the coupling, by the same functional and shift, absorption would reach 1 per μm at 2.80 eV, which is 0.15 eV above its band gap of 2.65 eV; the spread between polarisations would be 0.11 eV; the index at 589 nm would be 2.06; a film's efficiency would be 7.4%."]}, "run_times": {"this_property": ["r²SCAN single point (20 atoms, 18 k-points): 23 s on 4 vCPUs (Intel Xeon).", "r²SCAN single point (20 atoms, 72 k-points): 8 s on 16 vCPUs (AMD EPYC).", "r²SCAN single point with band energies (20 atoms, 18 k-points, bands at 68 k-points): 14 s on 16 vCPUs (AMD EPYC).", "r²SCAN single point with band energies (20 atoms, 18 k-points, bands at 5 k-points): 30 s on 4 vCPUs (Intel Xeon).", "HSE06 single point with band energies (20 atoms, 18 k-points, bands at 3 k-points): 33 s on 32 vCPUs (Intel Xeon).", "r²SCAN+SOC single point with band energies (20 atoms, 18 k-points, with a search for the band edges over many further k-points): 16 s on 16 vCPUs (AMD EPYC).", "r²SCAN+SOC single point with independent-particle optics (20 atoms, 36 k-points, 288-point k-mesh for the optics, 398 bands): 6.7 min on 16 vCPUs (AMD EPYC).", "r²SCAN single point with independent-particle optics (20 atoms, 36 k-points, 288-point k-mesh for the optics, 199 bands): 54 s on 16 vCPUs (AMD EPYC).", "r²SCAN single point with independent-particle optics (20 atoms, 36 k-points, 199 bands, k·p interpolation between the k-points): 2.7 min on 4 vCPUs (Intel Xeon).", "Together these used 2.7 vCPU-hours."]}}